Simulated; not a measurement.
{"material": "amorphous Si₀.₆Hf₀.₄O₂ on GaN", "family": "amorphous insulators on GaN and silicon carbide", "design": {"channel": "GaN", "host": "Si", "guest": "Hf", "share": 0.4, "nitrogen": 0}, "what": "one periodic stack of amorphous Si₀.₆Hf₀.₄O₂ and GaN(0001), with two interfaces", "formula": "Ga120Hf15H18N120O85Si23", "method": "Quenched from the melt with the learned potential PET-MAD, and partly relaxed in r²SCAN with the channel's inner planes held. The barriers use this stack's line-up, HSE06 edges for the channel, and dielectric-dependent PBE0 edges for the vibrating glass. The channel is two mirrored halves, whose backs are capped with hydrogen and face each other across a gap.", "check_against_measurements": {"summary": "Barriers for holes were compared with 18 photoemission values from three groups, mostly of simple oxides on GaN. A change of insulator within one group's values was 0.63 eV off, against 1.03 eV for predicting no change, but among the metal oxides alone it was hardly better than predicting no change. Barriers for electrons failed the same check (1.6 eV off, no better than no change), and oxynitrides, the interface's own dipole and the other properties are unchecked.", "properties": {"barrier for holes": {"bar": "missed, with an error in a change of 0.63 eV, where 0.5 was allowed and predicting no change gives 1.03", "least_change_taken_as_resolved": "0.65 eV"}}, "failed": {"barrier for electrons": "an error in a change of 1.63 eV, against a bar of 0.50 and 1.60 for predicting no change"}}, "known_limit": "Against 12 measured cases on GaN and SiC, ten of this method's conduction edges were within about 0.8 eV, as often high as low. MgO's was about 3 eV too low, and that of an oxide of Al and Ti 1.5 eV too high. So a change in the barrier for electrons between insulators was no better than predicting none.", "caveats": ["By our own rule, a cell is partly crystallised if its cations' strongest Bragg peak is over half a perfect crystal's. Glassy ones have 0.15 to 0.4 of it, and some lie between.", "The hybrid's gaps of these glasses can miss those of real films by about 2 eV either way. Silica's is 9.9 eV against a measured 8.9 (Afanas'ev and Stesmans, 2000), and MgO's barriers on GaN are 2.3 eV for holes and 0.1 for electrons, against a measured 1.2 and 2.8 (Supardan and colleagues, 2019)."], "against_photoemission": "This very pair wasn't compared. In the check's SiO₂ on GaN, the barrier for holes is within 0.1 eV of the median of 2 series of measurements (whose values span 1.2 eV). This design may miss by another amount.", "quench_ps": 13.8, "partly_crystallised": false, "strongest_bragg_peak_of_the_cations": 0.285, "barriers_ev": {"electrons": 4.117, "holes": 0.71}, "r2scan_gap_at_one_k_point_ev": 0.923, "largest_force_left_ev_angstrom": 0.13, "structure_from_learned_potential": {"lattice_angstrom": [[9.567, 5.524, 0.0], [-9.567, 5.524, 0.0], [0.0, 0.0, 47.914]], "sites_fractional": [["Ga", 0.9988, 0.5032, 0.587], ["Ga", 0.1694, 0.8401, 0.586], ["Ga", 0.0045, 0.0099, 0.5884], ["Ga", 0.1689, 0.3342, 0.5862], ["Ga", 0.3371, 0.6675, 0.5795], ["Ga", 0.3336, 0.1681, 0.5818], ["Ga", 0.5031, 0.512, 0.5869], ["Ga", 0.6736, 0.8379, 0.588], ["Ga", 0.4977, 0.0001, 0.5851], ["Ga", 0.6656, 0.3262, 0.5883], ["Ga", 0.8345, 0.6691, 0.5835], ["Ga", 0.8376, 0.17, 0.5851], ["N", 0.1695, 0.6712, 0.5731], ["N", 0.334, 0.9978, 0.5703], ["N", 0.1658, 0.169, 0.5712], ["N", 0.333, 0.4997, 0.5716], ["N", 0.505, 0.8353, 0.5732], ["N", 0.5041, 0.341, 0.5744], ["N", 0.6718, 0.6729, 0.5714], ["N", 0.8382, 0.0025, 0.5722], ["N", 0.6667, 0.1638, 0.5718], ["N", 0.8294, 0.4969, 0.5729], ["N", 0.0035, 0.8406, 0.5733], ["N", 0.0056, 0.3419, 0.5729], ["Ga", 0.1654, 0.6671, 0.5312], ["Ga", 0.3333, 0.9988, 0.5304], ["Ga", 0.1649, 0.1662, 0.5311], ["Ga", 0.3331, 0.498, 0.5307], ["Ga", 0.5031, 0.8355, 0.5312], ["Ga", 0.5022, 0.3357, 0.5322], ["Ga", 0.6673, 0.668, 0.5313], ["Ga", 0.8345, 1.0, 0.5319], ["Ga", 0.6671, 0.1667, 0.5315], ["Ga", 0.8321, 0.4986, 0.5319], ["Ga", 0.0007, 0.8358, 0.5319], ["Ga", 0.0009, 0.3346, 0.5319], ["N", 0.0, 0.5, 0.518], ["N", 0.1667, 0.8333, 0.518], ["N", 0.0, 0.0, 0.518], ["N", 0.1667, 0.3333, 0.518], ["N", 0.3333, 0.6667, 0.518], ["N", 0.3333, 0.1667, 0.518], ["N", 0.5, 0.5, 0.518], ["N", 0.6667, 0.8333, 0.518], ["N", 0.5, 0.0, 0.518], ["N", 0.6667, 0.3333, 0.518], ["N", 0.8333, 0.6667, 0.518], ["N", 0.8333, 0.1667, 0.518], ["Ga", 0.0, 0.5, 0.4772], ["Ga", 0.1667, 0.8333, 0.4772], ["Ga", 0.0, 0.0, 0.4772], ["Ga", 0.1667, 0.3333, 0.4772], ["Ga", 0.3333, 0.6667, 0.4772], ["Ga", 0.3333, 0.1667, 0.4772], ["Ga", 0.5, 0.5, 0.4772], ["Ga", 0.6667, 0.8333, 0.4772], ["Ga", 0.5, 0.0, 0.4772], ["Ga", 0.6667, 0.3333, 0.4772], ["Ga", 0.8333, 0.6667, 0.4772], ["Ga", 0.8333, 0.1667, 0.4772], ["N", 0.1667, 0.6667, 0.4638], ["N", 0.3333, 1.0, 0.4638], ["N", 0.1667, 0.1667, 0.4638], ["N", 0.3333, 0.5, 0.4638], ["N", 0.5, 0.8333, 0.4638], ["N", 0.5, 0.3333, 0.4638], ["N", 0.6667, 0.6667, 0.4638], ["N", 0.8333, 1.0, 0.4638], ["N", 0.6667, 0.1667, 0.4638], ["N", 0.8333, 0.5, 0.4638], ["N", 0.0, 0.8333, 0.4638], ["N", 1.0, 0.3333, 0.4638], ["Ga", 0.1667, 0.6667, 0.423], ["Ga", 0.3333, 1.0, 0.423], ["Ga", 0.1667, 0.1667, 0.423], ["Ga", 0.3333, 0.5, 0.423], ["Ga", 0.5, 0.8333, 0.423], ["Ga", 0.5, 0.3333, 0.423], ["Ga", 0.6667, 0.6667, 0.423], ["Ga", 0.8333, 1.0, 0.423], ["Ga", 0.6667, 0.1667, 0.423], ["Ga", 0.8333, 0.5, 0.423], ["Ga", 0.0, 0.8333, 0.423], ["Ga", 1.0, 0.3333, 0.423], ["N", 0.0, 0.5, 0.4096], ["N", 0.1667, 0.8333, 0.4096], ["N", 0.0, 0.0, 0.4096], ["N", 0.1667, 0.3333, 0.4096], ["N", 0.3333, 0.6667, 0.4096], ["N", 0.3333, 0.1667, 0.4096], ["N", 0.5, 0.5, 0.4096], ["N", 0.6667, 0.8333, 0.4096], ["N", 0.5, 0.0, 0.4096], ["N", 0.6667, 0.3333, 0.4096], ["N", 0.8333, 0.6667, 0.4096], ["N", 0.8333, 0.1667, 0.4096], ["Ga", 0.0, 0.5, 0.3688], ["Ga", 0.1667, 0.8333, 0.3688], ["Ga", 0.0, 0.0, 0.3688], ["Ga", 0.1667, 0.3333, 0.3688], ["Ga", 0.3333, 0.6667, 0.3688], ["Ga", 0.3333, 0.1667, 0.3688], ["Ga", 0.5, 0.5, 0.3688], ["Ga", 0.6667, 0.8333, 0.3688], ["Ga", 0.5, 0.0, 0.3688], ["Ga", 0.6667, 0.3333, 0.3688], ["Ga", 0.8333, 0.6667, 0.3688], ["Ga", 0.8333, 0.1667, 0.3688], ["N", 0.1667, 0.6667, 0.3554], ["N", 0.3333, 1.0, 0.3554], ["N", 0.1667, 0.1667, 0.3554], ["N", 0.3333, 0.5, 0.3554], ["N", 0.5, 0.8333, 0.3554], ["N", 0.5, 0.3333, 0.3554], ["N", 0.6667, 0.6667, 0.3554], ["N", 0.8333, 1.0, 0.3554], ["N", 0.6667, 0.1667, 0.3554], ["N", 0.8333, 0.5, 0.3554], ["N", 0.0, 0.8333, 0.3554], ["N", 1.0, 0.3333, 0.3554], ["H", 0.3333, 1.0, 0.3341], ["H", 0.1667, 0.1667, 0.3341], ["H", 0.3333, 0.5, 0.3341], ["H", 0.5, 0.8333, 0.3341], ["H", 0.6667, 0.6667, 0.3341], ["H", 0.6667, 0.1667, 0.3341], ["H", 0.8333, 0.5, 0.3341], ["H", 0.0, 0.8333, 0.3341], ["H", 1.0, 0.3333, 0.3341], ["Ga", 1.0, 0.5085, 0.0006], ["Ga", 0.1682, 0.8324, 0.0032], ["Ga", 0.9941, 0.9948, 0.9985], ["Ga", 0.164, 0.3314, 0.0068], ["Ga", 0.3372, 0.6682, 0.0011], ["Ga", 0.3308, 0.1601, 0.9996], ["Ga", 0.497, 0.4967, 0.0014], ["Ga", 0.6664, 0.8311, 0.9995], ["Ga", 0.4983, 0.9991, 0.0007], ["Ga", 0.6599, 0.3294, 0.0003], ["Ga", 0.8262, 0.6534, 0.9989], ["Ga", 0.8312, 0.1668, 0.0002], ["N", 0.1714, 0.6661, 0.0145], ["N", 0.3322, 0.9987, 0.0155], ["N", 0.1619, 0.1621, 0.0123], ["N", 0.3317, 0.497, 0.0142], ["N", 0.5033, 0.8345, 0.0136], ["N", 0.492, 0.329, 0.0137], ["N", 0.6649, 0.6637, 0.0134], ["N", 0.8304, 0.9995, 0.0129], ["N", 0.6656, 0.1667, 0.0132], ["N", 0.8271, 0.4933, 0.0142], ["N", 0.9939, 0.8258, 0.012], ["N", 0.999, 0.3376, 0.0125], ["Ga", 0.1676, 0.6665, 0.0549], ["Ga", 0.3339, 0.0002, 0.0551], ["Ga", 0.1664, 0.164, 0.0545], ["Ga", 0.3348, 0.5011, 0.0554], ["Ga", 0.5012, 0.8343, 0.0543], ["Ga", 0.499, 0.3325, 0.0543], ["Ga", 0.6672, 0.6669, 0.0542], ["Ga", 0.8325, 0.9995, 0.0539], ["Ga", 0.6662, 0.1668, 0.0541], ["Ga", 0.8319, 0.4994, 0.0545], ["Ga", 0.9983, 0.8318, 0.0538], ["Ga", 0.9982, 0.3341, 0.0548], ["N", 0.0, 0.5, 0.0676], ["N", 0.1667, 0.8333, 0.0676], ["N", 0.0, 0.0, 0.0676], ["N", 0.1667, 0.3333, 0.0676], ["N", 0.3333, 0.6667, 0.0676], ["N", 0.3333, 0.1667, 0.0676], ["N", 0.5, 0.5, 0.0676], ["N", 0.6667, 0.8333, 0.0676], ["N", 0.5, 0.0, 0.0676], ["N", 0.6667, 0.3333, 0.0676], ["N", 0.8333, 0.6667, 0.0676], ["N", 0.8333, 0.1667, 0.0676], ["Ga", 0.0, 0.5, 0.1084], ["Ga", 0.1667, 0.8333, 0.1084], ["Ga", 0.0, 0.0, 0.1084], ["Ga", 0.1667, 0.3333, 0.1084], ["Ga", 0.3333, 0.6667, 0.1084], ["Ga", 0.3333, 0.1667, 0.1084], ["Ga", 0.5, 0.5, 0.1084], ["Ga", 0.6667, 0.8333, 0.1084], ["Ga", 0.5, 0.0, 0.1084], ["Ga", 0.6667, 0.3333, 0.1084], ["Ga", 0.8333, 0.6667, 0.1084], ["Ga", 0.8333, 0.1667, 0.1084], ["N", 0.1667, 0.6667, 0.1218], ["N", 0.3333, 1.0, 0.1218], ["N", 0.1667, 0.1667, 0.1218], ["N", 0.3333, 0.5, 0.1218], ["N", 0.5, 0.8333, 0.1218], ["N", 0.5, 0.3333, 0.1218], ["N", 0.6667, 0.6667, 0.1218], ["N", 0.8333, 1.0, 0.1218], ["N", 0.6667, 0.1667, 0.1218], ["N", 0.8333, 0.5, 0.1218], ["N", 0.0, 0.8333, 0.1218], ["N", 1.0, 0.3333, 0.1218], ["Ga", 0.1667, 0.6667, 0.1626], ["Ga", 0.3333, 1.0, 0.1626], ["Ga", 0.1667, 0.1667, 0.1626], ["Ga", 0.3333, 0.5, 0.1626], ["Ga", 0.5, 0.8333, 0.1626], ["Ga", 0.5, 0.3333, 0.1626], ["Ga", 0.6667, 0.6667, 0.1626], ["Ga", 0.8333, 1.0, 0.1626], ["Ga", 0.6667, 0.1667, 0.1626], ["Ga", 0.8333, 0.5, 0.1626], ["Ga", 0.0, 0.8333, 0.1626], ["Ga", 1.0, 0.3333, 0.1626], ["N", 0.0, 0.5, 0.176], ["N", 0.1667, 0.8333, 0.176], ["N", 0.0, 0.0, 0.176], ["N", 0.1667, 0.3333, 0.176], ["N", 0.3333, 0.6667, 0.176], ["N", 0.3333, 0.1667, 0.176], ["N", 0.5, 0.5, 0.176], ["N", 0.6667, 0.8333, 0.176], ["N", 0.5, 0.0, 0.176], ["N", 0.6667, 0.3333, 0.176], ["N", 0.8333, 0.6667, 0.176], ["N", 0.8333, 0.1667, 0.176], ["Ga", 0.0, 0.5, 0.2168], ["Ga", 0.1667, 0.8333, 0.2168], ["Ga", 0.0, 0.0, 0.2168], ["Ga", 0.1667, 0.3333, 0.2168], ["Ga", 0.3333, 0.6667, 0.2168], ["Ga", 0.3333, 0.1667, 0.2168], ["Ga", 0.5, 0.5, 0.2168], ["Ga", 0.6667, 0.8333, 0.2168], ["Ga", 0.5, 0.0, 0.2168], ["Ga", 0.6667, 0.3333, 0.2168], ["Ga", 0.8333, 0.6667, 0.2168], ["Ga", 0.8333, 0.1667, 0.2168], ["N", 0.1667, 0.6667, 0.2302], ["N", 0.3333, 1.0, 0.2302], ["N", 0.1667, 0.1667, 0.2302], ["N", 0.3333, 0.5, 0.2302], ["N", 0.5, 0.8333, 0.2302], ["N", 0.5, 0.3333, 0.2302], ["N", 0.6667, 0.6667, 0.2302], ["N", 0.8333, 1.0, 0.2302], ["N", 0.6667, 0.1667, 0.2302], ["N", 0.8333, 0.5, 0.2302], ["N", 0.0, 0.8333, 0.2302], ["N", 1.0, 0.3333, 0.2302], ["H", 0.3333, 1.0, 0.2515], ["H", 0.1667, 0.1667, 0.2515], ["H", 0.3333, 0.5, 0.2515], ["H", 0.5, 0.8333, 0.2515], ["H", 0.6667, 0.6667, 0.2515], ["H", 0.6667, 0.1667, 0.2515], ["H", 0.8333, 0.5, 0.2515], ["H", 0.0, 0.8333, 0.2515], ["H", 1.0, 0.3333, 0.2515], ["O", 0.5355, 0.6829, 0.788], ["O", 0.9597, 0.9738, 0.9616], ["O", 0.9695, 0.685, 0.669], ["O", 0.1628, 0.9382, 0.6961], ["Si", 0.0435, 0.1928, 0.838], ["O", 0.4705, 0.5984, 0.8618], ["Si", 0.9857, 0.6772, 0.6366], ["Hf", 0.8297, 0.0479, 0.6524], ["O", 0.6659, 0.2879, 0.8833], ["O", 0.5013, 0.6735, 0.9157], ["O", 0.1548, 0.6815, 0.8348], ["O", 0.2998, 0.1105, 0.6172], ["O", 0.4849, 0.9512, 0.7386], ["O", 0.6713, 0.4058, 0.7032], ["Si", 0.9257, 0.2398, 0.7883], ["O", 0.2535, 0.5149, 0.8962], ["Si", 0.1467, 0.1999, 0.6438], ["Si", 0.0378, 0.2171, 0.7038], ["O", 0.03, 0.0506, 0.6284], ["O", 0.1011, 0.3726, 0.7169], ["O", 0.8833, 0.4858, 0.8438], ["O", 0.3898, 0.4112, 0.6944], ["O", 0.8409, 0.4864, 0.749], ["Hf", 0.9648, 0.8977, 0.8699], ["Si", 0.6294, 0.4723, 0.947], ["O", 0.822, 0.7226, 0.7147], ["O", 0.9767, 0.2772, 0.8525], ["Si", 0.5011, 0.6617, 0.9486], ["Hf", 0.0136, 0.738, 0.7096], ["O", 0.4041, 0.2027, 0.898], ["O", 0.7649, 0.6306, 0.7802], ["O", 0.2544, 0.1759, 0.6635], ["O", 0.9951, 0.5487, 0.6236], ["Si", 0.1816, 0.5436, 0.7221], ["O", 0.2121, 0.331, 0.6232], ["O", 0.9918, 0.586, 0.9674], ["Si", 0.7343, 0.7906, 0.7036], ["O", 0.3278, 0.9808, 0.8616], ["O", 0.3236, 0.6089, 0.7028], ["Hf", 0.5008, 0.3288, 0.6801], ["Si", 0.4087, 0.6439, 0.8864], ["O", 0.0666, 0.38, 0.9365], ["O", 0.6414, 0.9635, 0.7773], ["O", 0.6844, 0.8637, 0.7262], ["O", 0.3183, 0.962, 0.9179], ["O", 0.5616, 0.9795, 0.8305], ["O", 0.3528, 0.7845, 0.7959], ["O", 0.3701, 0.65, 0.9647], ["Hf", 0.855, 0.3359, 0.8699], ["O", 0.204, 0.2526, 0.847], ["O", 0.6323, 0.3487, 0.9634], ["O", 0.0898, 0.6094, 0.712], ["O", 0.7208, 0.8728, 0.6255], ["Si", 0.5509, 0.3343, 0.887], ["O", 0.988, 0.4797, 0.8958], ["Hf", 0.3671, 0.8484, 0.8417], ["O", 0.6588, 0.2665, 0.6246], ["Si", 0.9101, 0.2488, 0.9336], ["Si", 0.9884, 0.6374, 0.832], ["O", 0.3146, 0.1176, 0.9626], ["O", 0.5197, 0.6125, 0.6188], ["O", 0.6055, 0.4761, 0.6525], ["Si", 0.3408, 0.9961, 0.9503], ["O", 0.609, 0.4523, 0.9142], ["O", 0.3886, 0.1752, 0.7118], ["O", 0.9614, 0.7538, 0.8456], ["Si", 0.6948, 0.3736, 0.7349], ["O", 0.2462, 0.6005, 0.754], ["O", 0.5617, 0.3495, 0.7538], ["O", 0.0089, 0.4053, 0.7853], ["O", 0.0153, 0.751, 0.7511], ["O", 0.3959, 0.7764, 0.8768], ["O", 0.8038, 0.8667, 0.6739], ["O", 0.7644, 0.6212, 0.9594], ["O", 0.4878, 0.5875, 0.7382], ["O", 0.2018, 0.8433, 0.9642], ["O", 0.8486, 0.6861, 0.6232], ["O", 0.7795, 0.1931, 0.8058], ["Si", 0.6232, 0.06, 0.8015], ["O", 0.4731, 0.1349, 0.6639], ["Hf", 0.2734, 0.012, 0.6501], ["O", 0.022, 0.1906, 0.8045], ["O", 0.95, 0.0308, 0.8477], ["Hf", 0.853, 0.8148, 0.9376], ["Hf", 0.7195, 0.0577, 0.7361], ["O", 0.243, 0.0289, 0.7494], ["Si", 0.5841, 0.1231, 0.6421], ["O", 0.5833, 0.6705, 0.6874], ["Hf", 0.4647, 0.772, 0.7642], ["Si", 0.8994, 0.6264, 0.7693], ["Si", 0.3, 0.0409, 0.8902], ["Hf", 0.6726, 0.6747, 0.6457], ["O", 0.1358, 0.8238, 0.6266], ["O", 0.6527, 0.79, 0.9603], ["O", 0.2646, 0.5056, 0.8187], ["Si", 0.0851, 0.7058, 0.9448], ["O", 0.5142, 0.1059, 0.7892], ["O", 0.6712, 0.076, 0.6617], ["O", 0.8682, 0.1747, 0.6217], ["O", 0.9865, 0.6273, 0.7974], ["O", 0.4765, 0.999, 0.9633], ["O", 0.4669, 0.9885, 0.6237], ["O", 0.1781, 0.6575, 0.9278], ["Hf", 0.4517, 0.1073, 0.7509], ["Si", 0.1247, 0.5092, 0.9122], ["O", 0.8256, 0.8479, 0.8999], ["O", 0.5174, 0.3923, 0.86], ["Si", 0.4405, 0.5631, 0.7059], ["O", 0.1184, 0.1402, 0.7167], ["O", 0.8396, 0.185, 0.9624], ["Si", 0.2223, 0.075, 0.7184], ["O", 0.9955, 0.7601, 0.9287], ["O", 0.0463, 0.2124, 0.6683], ["O", 0.5036, 0.5103, 0.9598], ["O", 0.841, 0.1949, 0.9052], ["O", 0.6702, 0.2145, 0.7349], ["Hf", 0.3799, 0.426, 0.8373], ["O", 0.4544, 0.4044, 0.8021], ["Hf", 0.1757, 0.5797, 0.797], ["O", 0.8678, 0.1217, 0.7034], ["O", 0.139, 0.0036, 0.8901], ["O", 0.8871, 0.1657, 0.7581], ["Hf", 0.5626, 0.5309, 0.7733]]}, "structure_after_r2scan": {"lattice_angstrom": [[9.567, 5.524, 0.0], [-9.567, 5.524, 0.0], [0.0, 0.0, 47.914]], "sites_fractional": [["Ga", 0.999, 0.504, 0.5874], ["Ga", 0.1711, 0.8424, 0.5867], ["Ga", 0.0041, 0.0105, 0.5884], ["Ga", 0.1694, 0.3353, 0.5856], ["Ga", 0.3394, 0.6686, 0.5809], ["Ga", 0.3332, 0.1674, 0.5828], ["Ga", 0.5033, 0.5137, 0.587], ["Ga", 0.6721, 0.8373, 0.5882], ["Ga", 0.4997, 0.0008, 0.5845], ["Ga", 0.6654, 0.3265, 0.5884], ["Ga", 0.8354, 0.6698, 0.5838], ["Ga", 0.8374, 0.1701, 0.5852], ["N", 0.1709, 0.6723, 0.5737], ["N", 0.335, 0.9987, 0.5703], ["N", 0.1664, 0.1693, 0.5712], ["N", 0.3335, 0.5007, 0.5714], ["N", 0.5057, 0.8356, 0.5726], ["N", 0.5033, 0.3411, 0.5747], ["N", 0.6734, 0.6735, 0.5713], ["N", 0.8383, 0.0031, 0.5722], ["N", 0.6681, 0.1659, 0.5716], ["N", 0.8296, 0.4974, 0.573], ["N", 0.0046, 0.8414, 0.5734], ["N", 0.0056, 0.3426, 0.5729], ["Ga", 0.166, 0.6674, 0.5318], ["Ga", 0.3333, 0.9989, 0.5307], ["Ga", 0.1652, 0.166, 0.5313], ["Ga", 0.3332, 0.4985, 0.5309], ["Ga", 0.5029, 0.8351, 0.5313], ["Ga", 0.5019, 0.3356, 0.5326], ["Ga", 0.6677, 0.6682, 0.5315], ["Ga", 0.8345, 0.0001, 0.5322], ["Ga", 0.6673, 0.167, 0.5315], ["Ga", 0.832, 0.4987, 0.5321], ["Ga", 0.001, 0.836, 0.5322], ["Ga", 0.0009, 0.3348, 0.5321], ["N", 0.0, 0.5, 0.518], ["N", 0.1667, 0.8333, 0.518], ["N", 0.0, 0.0, 0.518], ["N", 0.1667, 0.3333, 0.518], ["N", 0.3333, 0.6667, 0.518], ["N", 0.3333, 0.1667, 0.518], ["N", 0.5, 0.5, 0.518], ["N", 0.6667, 0.8333, 0.518], ["N", 0.5, 0.0, 0.518], ["N", 0.6667, 0.3333, 0.518], ["N", 0.8333, 0.6667, 0.518], ["N", 0.8333, 0.1667, 0.518], ["Ga", 0.0, 0.5, 0.4772], ["Ga", 0.1667, 0.8333, 0.4772], ["Ga", 0.0, 0.0, 0.4772], ["Ga", 0.1667, 0.3333, 0.4772], ["Ga", 0.3333, 0.6667, 0.4772], ["Ga", 0.3333, 0.1667, 0.4772], ["Ga", 0.5, 0.5, 0.4772], ["Ga", 0.6667, 0.8333, 0.4772], ["Ga", 0.5, 0.0, 0.4772], ["Ga", 0.6667, 0.3333, 0.4772], ["Ga", 0.8333, 0.6667, 0.4772], ["Ga", 0.8333, 0.1667, 0.4772], ["N", 0.1667, 0.6667, 0.4638], ["N", 0.3333, 1.0, 0.4638], ["N", 0.1667, 0.1667, 0.4638], ["N", 0.3333, 0.5, 0.4638], ["N", 0.5, 0.8333, 0.4638], ["N", 0.5, 0.3333, 0.4638], ["N", 0.6667, 0.6667, 0.4638], ["N", 0.8333, 1.0, 0.4638], ["N", 0.6667, 0.1667, 0.4638], ["N", 0.8333, 0.5, 0.4638], ["N", 0.0, 0.8333, 0.4638], ["N", 1.0, 0.3333, 0.4638], ["Ga", 0.1667, 0.6667, 0.423], ["Ga", 0.3333, 1.0, 0.423], ["Ga", 0.1667, 0.1667, 0.423], ["Ga", 0.3333, 0.5, 0.423], ["Ga", 0.5, 0.8333, 0.423], ["Ga", 0.5, 0.3333, 0.423], ["Ga", 0.6667, 0.6667, 0.423], ["Ga", 0.8333, 1.0, 0.423], ["Ga", 0.6667, 0.1667, 0.423], ["Ga", 0.8333, 0.5, 0.423], ["Ga", 0.0, 0.8333, 0.423], ["Ga", 1.0, 0.3333, 0.423], ["N", 0.0, 0.5, 0.4096], ["N", 0.1667, 0.8333, 0.4096], ["N", 0.0, 0.0, 0.4096], ["N", 0.1667, 0.3333, 0.4096], ["N", 0.3333, 0.6667, 0.4096], ["N", 0.3333, 0.1667, 0.4096], ["N", 0.5, 0.5, 0.4096], ["N", 0.6667, 0.8333, 0.4096], ["N", 0.5, 0.0, 0.4096], ["N", 0.6667, 0.3333, 0.4096], ["N", 0.8333, 0.6667, 0.4096], ["N", 0.8333, 0.1667, 0.4096], ["Ga", 0.0, 0.5, 0.3688], ["Ga", 0.1667, 0.8333, 0.3688], ["Ga", 0.0, 0.0, 0.3688], ["Ga", 0.1667, 0.3333, 0.3688], ["Ga", 0.3333, 0.6667, 0.3688], ["Ga", 0.3333, 0.1667, 0.3688], ["Ga", 0.5, 0.5, 0.3688], ["Ga", 0.6667, 0.8333, 0.3688], ["Ga", 0.5, 0.0, 0.3688], ["Ga", 0.6667, 0.3333, 0.3688], ["Ga", 0.8333, 0.6667, 0.3688], ["Ga", 0.8333, 0.1667, 0.3688], ["N", 0.1667, 0.6667, 0.3554], ["N", 0.3333, 1.0, 0.3554], ["N", 0.1667, 0.1667, 0.3554], ["N", 0.3333, 0.5, 0.3554], ["N", 0.5, 0.8333, 0.3554], ["N", 0.5, 0.3333, 0.3554], ["N", 0.6667, 0.6667, 0.3554], ["N", 0.8333, 1.0, 0.3554], ["N", 0.6667, 0.1667, 0.3554], ["N", 0.8333, 0.5, 0.3554], ["N", 0.0, 0.8333, 0.3554], ["N", 1.0, 0.3333, 0.3554], ["H", 0.3333, 1.0, 0.3341], ["H", 0.1667, 0.1667, 0.3341], ["H", 0.3333, 0.5, 0.3341], ["H", 0.5, 0.8333, 0.3341], ["H", 0.6667, 0.6667, 0.3341], ["H", 0.6667, 0.1667, 0.3341], ["H", 0.8333, 0.5, 0.3341], ["H", 0.0, 0.8333, 0.3341], ["H", 1.0, 0.3333, 0.3341], ["Ga", 0.9991, 0.5078, 0.0001], ["Ga", 0.1674, 0.8312, 0.0026], ["Ga", 0.9938, 0.9936, 0.998], ["Ga", 0.1638, 0.3311, 0.0057], ["Ga", 0.3367, 0.6672, 0.0005], ["Ga", 0.3304, 0.159, 0.999], ["Ga", 0.4968, 0.4957, 0.0007], ["Ga", 0.6657, 0.8296, 0.999], ["Ga", 0.4976, 0.9978, 0.0], ["Ga", 0.6596, 0.3286, 0.9999], ["Ga", 0.8257, 0.6523, 0.998], ["Ga", 0.8305, 0.1648, 0.9995], ["N", 0.1712, 0.6654, 0.0142], ["N", 0.3317, 0.9975, 0.0152], ["N", 0.1617, 0.1616, 0.0121], ["N", 0.3318, 0.4961, 0.014], ["N", 0.5029, 0.8336, 0.0134], ["N", 0.4916, 0.3283, 0.0135], ["N", 0.6646, 0.6624, 0.0132], ["N", 0.83, 0.998, 0.0128], ["N", 0.6652, 0.1656, 0.0128], ["N", 0.8266, 0.4927, 0.0141], ["N", 0.9935, 0.8246, 0.0119], ["N", 0.9984, 0.3366, 0.0123], ["Ga", 0.1677, 0.6666, 0.0546], ["Ga", 0.3338, 0.0, 0.0548], ["Ga", 0.1663, 0.1641, 0.0541], ["Ga", 0.3347, 0.5009, 0.055], ["Ga", 0.5012, 0.8343, 0.0539], ["Ga", 0.4988, 0.3325, 0.0541], ["Ga", 0.6672, 0.6667, 0.0539], ["Ga", 0.8323, 0.9992, 0.0536], ["Ga", 0.666, 0.1666, 0.0537], ["Ga", 0.8318, 0.4996, 0.0542], ["Ga", 0.9981, 0.8314, 0.0534], ["Ga", 0.9981, 0.3341, 0.0544], ["N", 0.0, 0.5, 0.0676], ["N", 0.1667, 0.8333, 0.0676], ["N", 0.0, 0.0, 0.0676], ["N", 0.1667, 0.3333, 0.0676], ["N", 0.3333, 0.6667, 0.0676], ["N", 0.3333, 0.1667, 0.0676], ["N", 0.5, 0.5, 0.0676], ["N", 0.6667, 0.8333, 0.0676], ["N", 0.5, 0.0, 0.0676], ["N", 0.6667, 0.3333, 0.0676], ["N", 0.8333, 0.6667, 0.0676], ["N", 0.8333, 0.1667, 0.0676], ["Ga", 0.0, 0.5, 0.1084], ["Ga", 0.1667, 0.8333, 0.1084], ["Ga", 0.0, 0.0, 0.1084], ["Ga", 0.1667, 0.3333, 0.1084], ["Ga", 0.3333, 0.6667, 0.1084], ["Ga", 0.3333, 0.1667, 0.1084], ["Ga", 0.5, 0.5, 0.1084], ["Ga", 0.6667, 0.8333, 0.1084], ["Ga", 0.5, 0.0, 0.1084], ["Ga", 0.6667, 0.3333, 0.1084], ["Ga", 0.8333, 0.6667, 0.1084], ["Ga", 0.8333, 0.1667, 0.1084], ["N", 0.1667, 0.6667, 0.1218], ["N", 0.3333, 1.0, 0.1218], ["N", 0.1667, 0.1667, 0.1218], ["N", 0.3333, 0.5, 0.1218], ["N", 0.5, 0.8333, 0.1218], ["N", 0.5, 0.3333, 0.1218], ["N", 0.6667, 0.6667, 0.1218], ["N", 0.8333, 1.0, 0.1218], ["N", 0.6667, 0.1667, 0.1218], ["N", 0.8333, 0.5, 0.1218], ["N", 0.0, 0.8333, 0.1218], ["N", 1.0, 0.3333, 0.1218], ["Ga", 0.1667, 0.6667, 0.1626], ["Ga", 0.3333, 1.0, 0.1626], ["Ga", 0.1667, 0.1667, 0.1626], ["Ga", 0.3333, 0.5, 0.1626], ["Ga", 0.5, 0.8333, 0.1626], ["Ga", 0.5, 0.3333, 0.1626], ["Ga", 0.6667, 0.6667, 0.1626], ["Ga", 0.8333, 1.0, 0.1626], ["Ga", 0.6667, 0.1667, 0.1626], ["Ga", 0.8333, 0.5, 0.1626], ["Ga", 0.0, 0.8333, 0.1626], ["Ga", 1.0, 0.3333, 0.1626], ["N", 0.0, 0.5, 0.176], ["N", 0.1667, 0.8333, 0.176], ["N", 0.0, 0.0, 0.176], ["N", 0.1667, 0.3333, 0.176], ["N", 0.3333, 0.6667, 0.176], ["N", 0.3333, 0.1667, 0.176], ["N", 0.5, 0.5, 0.176], ["N", 0.6667, 0.8333, 0.176], ["N", 0.5, 0.0, 0.176], ["N", 0.6667, 0.3333, 0.176], ["N", 0.8333, 0.6667, 0.176], ["N", 0.8333, 0.1667, 0.176], ["Ga", 0.0, 0.5, 0.2168], ["Ga", 0.1667, 0.8333, 0.2168], ["Ga", 0.0, 0.0, 0.2168], ["Ga", 0.1667, 0.3333, 0.2168], ["Ga", 0.3333, 0.6667, 0.2168], ["Ga", 0.3333, 0.1667, 0.2168], ["Ga", 0.5, 0.5, 0.2168], ["Ga", 0.6667, 0.8333, 0.2168], ["Ga", 0.5, 0.0, 0.2168], ["Ga", 0.6667, 0.3333, 0.2168], ["Ga", 0.8333, 0.6667, 0.2168], ["Ga", 0.8333, 0.1667, 0.2168], ["N", 0.1667, 0.6667, 0.2302], ["N", 0.3333, 1.0, 0.2302], ["N", 0.1667, 0.1667, 0.2302], ["N", 0.3333, 0.5, 0.2302], ["N", 0.5, 0.8333, 0.2302], ["N", 0.5, 0.3333, 0.2302], ["N", 0.6667, 0.6667, 0.2302], ["N", 0.8333, 1.0, 0.2302], ["N", 0.6667, 0.1667, 0.2302], ["N", 0.8333, 0.5, 0.2302], ["N", 0.0, 0.8333, 0.2302], ["N", 1.0, 0.3333, 0.2302], ["H", 0.3333, 1.0, 0.2515], ["H", 0.1667, 0.1667, 0.2515], ["H", 0.3333, 0.5, 0.2515], ["H", 0.5, 0.8333, 0.2515], ["H", 0.6667, 0.6667, 0.2515], ["H", 0.6667, 0.1667, 0.2515], ["H", 0.8333, 0.5, 0.2515], ["H", 0.0, 0.8333, 0.2515], ["H", 1.0, 0.3333, 0.2515], ["O", 0.5323, 0.6895, 0.7829], ["O", 0.9621, 0.9716, 0.9611], ["O", 0.9691, 0.6903, 0.6694], ["O", 0.1598, 0.9461, 0.6971], ["Si", 0.0447, 0.1863, 0.8372], ["O", 0.4671, 0.5885, 0.862], ["Si", 0.9823, 0.6774, 0.637], ["Hf", 0.8276, 0.0528, 0.653], ["O", 0.6692, 0.2855, 0.8833], ["O", 0.5036, 0.6716, 0.9154], ["O", 0.1544, 0.6779, 0.835], ["O", 0.2942, 0.097, 0.6173], ["O", 0.4859, 0.9665, 0.7383], ["O", 0.6663, 0.414, 0.7013], ["Si", 0.9259, 0.2405, 0.7883], ["O", 0.2545, 0.5112, 0.8972], ["Si", 0.1432, 0.2048, 0.6435], ["Si", 0.0378, 0.2268, 0.7034], ["O", 0.0285, 0.055, 0.6282], ["O", 0.1012, 0.3834, 0.716], ["O", 0.8856, 0.4797, 0.8429], ["O", 0.3812, 0.415, 0.6872], ["O", 0.8478, 0.503, 0.7457], ["Hf", 0.9641, 0.8934, 0.8694], ["Si", 0.6288, 0.47, 0.9463], ["O", 0.8208, 0.7305, 0.7149], ["O", 0.9807, 0.2713, 0.8527], ["Si", 0.5009, 0.6605, 0.9481], ["Hf", 0.0123, 0.7446, 0.7105], ["O", 0.4063, 0.2002, 0.898], ["O", 0.7654, 0.6326, 0.7799], ["O", 0.2496, 0.1771, 0.6625], ["O", 0.9893, 0.548, 0.6238], ["Si", 0.1869, 0.5539, 0.7219], ["O", 0.2113, 0.3339, 0.6225], ["O", 0.99, 0.5866, 0.9672], ["Si", 0.7299, 0.7947, 0.7035], ["O", 0.3253, 0.9796, 0.8614], ["O", 0.3308, 0.6165, 0.7033], ["Hf", 0.4978, 0.3314, 0.6773], ["Si", 0.4079, 0.6388, 0.8861], ["O", 0.0633, 0.3773, 0.9368], ["O", 0.6392, 0.9728, 0.7775], ["O", 0.6738, 0.8668, 0.7251], ["O", 0.3144, 0.9585, 0.9175], ["O", 0.56, 0.9858, 0.8306], ["O", 0.3497, 0.7902, 0.7972], ["O", 0.3697, 0.6487, 0.9642], ["Hf", 0.856, 0.3296, 0.8687], ["O", 0.2056, 0.2434, 0.8452], ["O", 0.631, 0.3469, 0.9632], ["O", 0.1014, 0.6266, 0.7117], ["O", 0.7236, 0.8778, 0.6253], ["Si", 0.5529, 0.3305, 0.8863], ["O", 0.9879, 0.4737, 0.895], ["Hf", 0.3668, 0.8486, 0.8416], ["O", 0.65, 0.2637, 0.6246], ["Si", 0.9095, 0.2426, 0.9332], ["Si", 0.9885, 0.6334, 0.8315], ["O", 0.3153, 0.1168, 0.9622], ["O", 0.5189, 0.6249, 0.6173], ["O", 0.5995, 0.4781, 0.6489], ["Si", 0.3391, 0.9938, 0.9497], ["O", 0.6093, 0.4499, 0.9137], ["O", 0.3879, 0.1872, 0.7106], ["O", 0.96, 0.7481, 0.8457], ["Si", 0.6996, 0.3844, 0.7326], ["O", 0.2488, 0.6083, 0.7541], ["O", 0.5707, 0.356, 0.7533], ["O", 0.012, 0.406, 0.7848], ["O", 0.0191, 0.7633, 0.7517], ["O", 0.3959, 0.771, 0.8762], ["O", 0.802, 0.8724, 0.674], ["O", 0.7636, 0.619, 0.9588], ["O", 0.4862, 0.5529, 0.7348], ["O", 0.1998, 0.842, 0.9637], ["O", 0.8474, 0.6887, 0.6233], ["O", 0.7831, 0.1985, 0.8067], ["Si", 0.6243, 0.0697, 0.8019], ["O", 0.4633, 0.1289, 0.6628], ["Hf", 0.2597, 0.0082, 0.6518], ["O", 0.0211, 0.1881, 0.8039], ["O", 0.9499, 0.0226, 0.8462], ["Hf", 0.8522, 0.8133, 0.9369], ["Hf", 0.7187, 0.0653, 0.7354], ["O", 0.2495, 0.0474, 0.7498], ["Si", 0.5781, 0.1187, 0.6418], ["O", 0.5833, 0.6721, 0.6865], ["Hf", 0.4593, 0.7911, 0.7644], ["Si", 0.9019, 0.6339, 0.769], ["Si", 0.298, 0.0398, 0.8898], ["Hf", 0.6693, 0.6794, 0.6454], ["O", 0.1327, 0.8217, 0.6269], ["O", 0.6522, 0.7887, 0.9601], ["O", 0.2688, 0.5043, 0.8184], ["Si", 0.0834, 0.7042, 0.9442], ["O", 0.5202, 0.1198, 0.7891], ["O", 0.6681, 0.0786, 0.6623], ["O", 0.8655, 0.1779, 0.6219], ["O", 0.9861, 0.626, 0.7969], ["O", 0.4743, 0.9955, 0.9627], ["O", 0.4759, 0.9833, 0.6225], ["O", 0.1754, 0.6542, 0.9275], ["Hf", 0.4582, 0.1273, 0.7509], ["Si", 0.1231, 0.5053, 0.9121], ["O", 0.8244, 0.8464, 0.8996], ["O", 0.5194, 0.3851, 0.8589], ["Si", 0.4383, 0.5571, 0.7039], ["O", 0.1197, 0.1516, 0.7164], ["O", 0.8388, 0.1751, 0.9618], ["Si", 0.2236, 0.0869, 0.7187], ["O", 0.9937, 0.7575, 0.9278], ["O", 0.0454, 0.2205, 0.668], ["O", 0.5032, 0.5087, 0.9594], ["O", 0.8416, 0.1883, 0.9047], ["O", 0.6772, 0.2261, 0.7324], ["Hf", 0.3805, 0.4188, 0.8365], ["O", 0.4541, 0.4066, 0.8007], ["Hf", 0.1777, 0.5772, 0.7972], ["O", 0.8679, 0.1288, 0.703], ["O", 0.1374, 0.0043, 0.8897], ["O", 0.8845, 0.168, 0.758], ["Hf", 0.5631, 0.5348, 0.7719]]}, "definitions": "The barrier for holes is the channel's valence edge less the insulator's, and that for electrons is the insulator's conduction edge less the channel's. By our own rule, the glass's valence edge passes over one filled level for every 20 anions, which in oxides usually puts it 0.2 to 0.7 eV under the highest, and with nitrogen can put it further. Its conduction edge passes over up to as many empty levels that are spread over fewer than ten atoms.", "run_times": ["r²SCAN and HSE06 on the channel's crystal (4 atoms): 11 s on 16 vCPUs (Intel Xeon).", "melt, quench and vibrations of the glass with PET-MAD, 6 runs (105 atoms): 2,410 to 2,754 s each on 4 vCPUs (AMD EPYC).", "r²SCAN relaxation of the glass in the DFT code, 6 runs (105 atoms): 123 to 707 s each on 16 vCPUs (AMD EPYC, Intel Xeon).", "levels of the glass in the DFT code, once with HSE06 and twice with dielectric-dependent PBE0, 6 runs (105 atoms): 325 to 522 s each on 16 vCPUs (AMD EPYC).", "melt and quench of the insulator on the channel with PET-MAD, 10 runs (291 atoms): 1,073 to 6,388 s each on 16 vCPUs (AMD EPYC, Intel Xeon).", "r²SCAN relaxation of the stack in the DFT code, 10 runs (381 atoms): 471 to 1,426 s each on 16 vCPUs (AMD EPYC, Intel Xeon)."]}